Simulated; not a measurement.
{"formula": "MnPdZn2", "space_group": "Fm-3m", "property": "Bader charges", "method": {"name": "r²SCAN, with Bader's analysis of the density", "program": "our DFT code", "known_error": "In our tests on over 100 crystals, our DFT code's and VASP's mean charges of an element differed by 0.01 e in the median, and by about 0.3 e at most, in perchlorates, where our DFT code's match a calculation with all the electrons."}, "notes": ["A Bader charge is not an oxidation state: in a salt it's usually smaller, and in an alloy it also counts how the atoms share the space.", "Our own script averages the atoms' charges, and gives any maximum of the density on a bond between two like atoms of a non-metal or metalloid to those atoms.", "Electrons between the atoms, as in an electride, count as an atom's unless the density has a maximum there.", "The remaining notes are on the crystal's structure and ground state.", "r²SCAN can give a metal moments that are too large, or that the real one lacks, and can choose the wrong order."], "structure": {"cell": {"a": 6.077}, "sites": [["Mn", "4a", 0, 0, 0], ["Pd", "4b", 0.5, 0.5, 0.5], ["Zn", "8c", 0.25, 0.25, 0.25]], "relaxed_in": "r²SCAN", "starting_structure": "a calculated one from the Open Quantum Materials Database"}, "values": {"mean_charges_e": {"Mn": 0.63, "Pd": -0.82, "Zn": 0.1}, "mean_basin_volumes_Å3": {"Mn": 12.2, "Pd": 18.2, "Zn": 12.9}}, "ground_state": {"method": "r²SCAN", "program": "our DFT code", "energy_above_hull_meV_per_atom": 5, "magnetic_order": "ferromagnetic"}, "run_times": {"this_property": ["Our DFT code, r²SCAN single point with Bader charges (4 atoms, 16×16×16 k-mesh, spin-polarised): 50 s on 4 vCPUs (Intel Xeon)."]}}